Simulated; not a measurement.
{"formula": "Sr2Rh4SnGe3", "space_group": "P-4m2", "property": "electric field gradients and quadrupole couplings", "method": {"name": "r²SCAN", "program": "dft", "known_error": "In our tests on 74 crystals, 83 quadrupole couplings of various elements lay typically 10% from the measured ones, and within 25% four times in five, though small ones can be far off."}, "notes": ["The gradients are for atoms at rest. Vzz is the tensor's principal value of largest size. A coupling is the size of eQVzz/h, for the isotope's tabulated quadrupole moment Q (Stone, IAEA, INDC(NDS)-0833, 2021). A site's number counts its element's sites in the structure's order.", "Spin–orbit coupling is left out, which can move the gradients at and beside Sn. In our tests it moved some heavy elements' by next to nothing, and Bi's in Bi₂Se₃ by over half."], "caution": "Some of these results are doubtful; see the notes after them.", "structure": {"cell": {"a": 4.326, "c": 10.412}, "sites": [["Sr", "2g", 0, 0.5, 0.2437], ["Rh", "1a", 0, 0, 0], ["Rh", "1b", 0.5, 0.5, 0], ["Rh", "2g", 0, 0.5, 0.6389], ["Sn", "1c", 0.5, 0.5, 0.5], ["Ge", "1d", 0, 0, 0.5], ["Ge", "2g", 0, 0.5, 0.8805]], "relaxed_in": "r²SCAN", "starting_structure": "a calculated one from the Alexandria database"}, "values": {"sites": {"Sr": {"Vzz_1e21_V_per_m2": 2.13, "asymmetry": 0.3, "isotope": "87Sr", "quadrupole_coupling_size_MHz": 15.7, "highest_NQR_line_MHz": 2.6}, "Rh1": {"Vzz_1e21_V_per_m2": 2.0, "asymmetry": 0.0}, "Rh2": {"Vzz_1e21_V_per_m2": 2.14, "asymmetry": 0.0}, "Rh3": {"Vzz_1e21_V_per_m2": -3.84, "asymmetry": 0.02}, "Sn": {"Vzz_1e21_V_per_m2": -13.6, "asymmetry": 0.0}, "Ge1": {"Vzz_1e21_V_per_m2": -7.58, "asymmetry": 0.0, "Vzz_axis": "along c", "isotope": "73Ge", "quadrupole_coupling_size_MHz": 35.9, "highest_NQR_line_MHz": 5.98}, "Ge2": {"Vzz_1e21_V_per_m2": -5.44, "asymmetry": 0.04, "Vzz_axis": "along c (towards a neighbouring Rh)", "isotope": "73Ge", "quadrupole_coupling_size_MHz": 25.8, "highest_NQR_line_MHz": 4.29}}}, "ground_state": {"method": "r²SCAN", "program": "dft", "energy_above_hull_meV_per_atom": 76, "magnetic_order": "none"}, "notes_on_the_results": {"notes": ["By Löwdin's projections, Ge1's p orbital along the axis of Vzz holds 1.02 electrons, and the two across it 0.85 each on average; Ge2's p orbital along the axis of Vzz holds 1.00 electrons, and the two across it 0.91 each on average. These counts move charge from anions to cations, so they compare only between sites with like neighbours, and to about 0.03 electron. In our tests an imbalance of under 0.2 electron followed the gradient poorly.", "At Sr, Rh1, Rh2, Rh3 and Sn, a coarser mesh of k-points may change the gradient by up to a quarter, or by 0.04 × 10²¹ V/m² where it is small."]}, "run_times": {"this_property": ["r²SCAN single point with electric field gradients (10 atoms, 2,000 k-points): 51 s on 16 vCPUs (Intel Xeon).", "r²SCAN single point with electric field gradients (10 atoms, 968 k-points): 87 s on 4 vCPUs (Intel Xeon).", "r²SCAN single point (10 atoms, 432 k-points): 79 s on 4 vCPUs (Intel Xeon).", "Together these used 25 vCPU-minutes."]}}